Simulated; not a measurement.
{"formula": "Sr2Ru7O18", "space_group": "P-1", "property": "Mössbauer parameters", "of": {"nucleus": "99Ru"}, "method": {"name": "r²SCAN", "program": "dft", "known_error": "In our tests its isomer shifts missed 11 measured ones by 0.06 mm/s on average, of a range of 1.9."}, "notes": ["The parameters are for atoms at rest. Velocities are for the γ ray of 89.4 keV. The coupling is eQVzz, for the excited level's tabulated quadrupole moment Q of +231 mb (Stone, IAEA, INDC(NDS)-0833, 2021). A site's number counts its element's sites in the structure's order.", "The hyperfine field rests on the calculated magnetic order, leaves out its orbital and dipolar parts, which can be as large, and isn't given as a value. In our tests on two oxides, with parallel spins, it was 0.9 and 2.9 times the measured one.", "The isomer shift is against Ru metal, from the density at the nucleus by a straight line that is fitted to the measured shifts of 11 sites. Four of those are complex ions, which we calculated in salts of our own choice. We haven't compared this nucleus's calculated couplings with measured ones.", "The gradients are those of the magnetic state, whose order, uneven filling of the orbitals or slight distortion can give a site a gradient or an asymmetry that the structure's symmetry forbids.", "The gradient at Ru depends on how its open d shell is filled, which spin–orbit coupling, left out here, can change. In our tests on four salts of Fe with nearly degenerate d orbitals, the splittings were mostly 1.6 to 3 times too large.", "Where the asymmetry is near 1, the signs and Vzz's axis say little.", "The remaining notes are on the crystal's structure and ground state.", "r²SCAN can choose the wrong magnetic order, or give one to a crystal that really has none."], "caution": "The crystal's structure or ground state is in some doubt; see the notes after the results.", "values": {"sites": {"Ru1": {"isomer_shift_mm_per_s": -0.18, "quadrupole_coupling_mm_per_s": 0.7, "Vzz_1e21_V_per_m2": 9.06, "asymmetry": 0.76, "Vzz_axis": "towards a neighbouring O", "contact_hyperfine_field_T": null}, "Ru2": {"isomer_shift_mm_per_s": -0.12, "quadrupole_coupling_mm_per_s": 0.75, "Vzz_1e21_V_per_m2": 9.7, "asymmetry": 0.28, "Vzz_axis": "towards a neighbouring O", "contact_hyperfine_field_T": null}, "Ru3": {"isomer_shift_mm_per_s": -0.03, "quadrupole_coupling_mm_per_s": -0.56, "Vzz_1e21_V_per_m2": -7.22, "asymmetry": 0.84, "Vzz_axis": "towards a neighbouring O", "contact_hyperfine_field_T": null}, "Ru4": {"isomer_shift_mm_per_s": -0.05, "quadrupole_coupling_mm_per_s": 0.15, "Vzz_1e21_V_per_m2": 1.98, "asymmetry": 0.31, "Vzz_axis": "at 58° to its shortest bond (to O)", "contact_hyperfine_field_T": null}}, "mean_isomer_shift_mm_per_s": -0.08}, "structure": {"cell": {"a": 6.665, "b": 7.048, "c": 7.538, "alpha": 92.39, "beta": 95.24, "gamma": 115.94}, "sites": [["Sr", "2i", 0.3148, 0.6826, 0.1046], ["Ru", "1a", 0, 0, 0], ["Ru", "2i", 0.1702, 0.3813, 0.6955], ["Ru", "2i", 0.2056, 0.8781, 0.6891], ["Ru", "2i", 0.387, 0.2803, 0.3831], ["O", "2i", 0.0637, 0.2723, 0.916], ["O", "2i", 0.0911, 0.7616, 0.4537], ["O", "2i", 0.0917, 0.1295, 0.2508], ["O", "2i", 0.1043, 0.6058, 0.7832], ["O", "2i", 0.2831, 0.1682, 0.6099], ["O", "2i", 0.287, 0.0111, 0.9305], ["O", "2i", 0.32, 0.5159, 0.4769], ["O", "2i", 0.4835, 0.5509, 0.8109], ["O", "2i", 0.4969, 0.0838, 0.3238]], "relaxed_in": "r²SCAN", "starting_structure": "a guess, made by putting other elements into another crystal's structure, and relaxing or resizing it with learned potentials"}, "ground_state": {"method": "r²SCAN", "program": "dft", "energy_above_hull_meV_per_atom": 15, "magnetic_order": "antiferromagnetic", "kind_of_order_is_decided_in_this_method": false}, "notes_on_the_results": {"notes": ["At Ru1 the calculation gives a contact hyperfine field of size 36.9 T.", "At Ru2 the calculation gives a contact hyperfine field of size 25.9 T.", "At Ru3 the calculation gives a contact hyperfine field of size 37.3 T.", "At Ru4 the calculation gives a contact hyperfine field of size 43.5 T.", "By Löwdin's projections, Ru1's d orbitals hold 6.18 electrons, and dxy + dx²−y² − (dxz + dyz)/2 − dz² is +0.48, with z along the axis of Vzz; Ru2's d orbitals hold 6.20 electrons, and dxy + dx²−y² − (dxz + dyz)/2 − dz² is +0.47, with z along the axis of Vzz; Ru3's d orbitals hold 6.08 electrons, and dxy + dx²−y² − (dxz + dyz)/2 − dz² is +0.01, with z along the axis of Vzz. These counts move charge from anions to cations, so they compare only between sites with like neighbours, and to about 0.03 electron. A positive imbalance makes Vzz more positive, but uneven p orbitals, which aren't counted, often outweigh it.", "The remaining notes are on the crystal's structure and ground state.", "The magnetic order is undecided, since the lowest states are too close to rank with confidence.", "Against the structure on which the magnetic orders were first compared, the lowest one's relaxation strains the crystal by up to 1.9% and shifts atoms by up to 0.10 Å.", "Without a U, the gap in r²SCAN of a compound with moments on an open d shell can be several times too narrow.", "The ground state leaves out spin–orbit coupling, which is strong on Ru, and can change or remove the moments, and with them the order and any gap."]}, "run_times": {"this_property": ["r²SCAN single point with electric field gradients, 2 runs (54 atoms, spin-polarised): 4.2 min (96 k-points) and 12 min (175 k-points) on 16 vCPUs (AMD EPYC).", "r²SCAN single point (54 atoms, 192 k-points, spin-polarised): 18 min on 16 vCPUs (AMD EPYC).", "Together these used 9.1 vCPU-hours."]}}